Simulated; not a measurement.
{"formula": "SrRu2Ge2", "space_group": "I4/mmm", "property": "vacancy", "of": {"defect": "Ge vacancy", "charge": 0}, "method": {"name": "r²SCAN supercell, relaxed in a fixed cell", "program": "dft", "known_error": "In 25 pure metals the vacancy's energy was 0.3 eV from the measured one on average and up to 1.1 eV off; no alloy or metallic compound was checked, and of magnetic compounds only two oxides, whose O vacancies were 0.3 and 0.9 eV too high."}, "notes": ["It is in a supercell of 50 atoms that repeats every 9.7 Å.", "In the compound the chemical potential of Ge is at most its element's, and wherever it is lower, the vacancy costs less by as much."], "structure": {"cell": {"a": 4.321, "c": 10.323}, "sites": [["Sr", "2a", 0, 0, 0], ["Ru", "4d", 0, 0.5, 0.25], ["Ge", "4e", 0, 0, 0.3575]], "relaxed_in": "r²SCAN", "starting_structure": "a calculated one from the Materials Project"}, "values": {"formation_energy_with_its_atom_put_in_its_element_eV": 4.12, "the_same_with_no_atom_moved_eV": 4.69, "element_as": "Ge (space group Fd-3m)", "change_of_net_moment_muB": null}, "ground_state": {"method": "r²SCAN", "program": "dft", "energy_above_hull_meV_per_atom": 0, "magnetic_order": "none"}, "notes_on_the_results": {"notes": ["Relaxing moves the nearest atoms: 4 Ru by 0.06 to 0.57 Å inwards. The distances that shorten by 0.4 Å or more, to under 3.6 Å, are 2 Ru–Ru from 3.06 to 2.52 Å.", "It has no moment. A state with another net moment lies within 0.04 eV of this one, so its moment is unsure.", "One Sr lies 7.0 Å away, about as far as the supercell reaches, yet its bond to one Ge, which is 4.3 Å from the defect, goes from 3.39 to 3.55 Å. So the distortion may be that of the defect and its copies together, and a lone one's may differ. A learned potential (PET-OMat) gave DFT its first guess. It also pushed the atoms around this vacancy to look for other minima, and the lowest that it reached in that way led DFT to a higher form. The potential also relaxed nearby atoms of other elements into the empty site. Only its lowest result was a further starting structure for DFT, with one Ru moved in from 5.0 Å away, though the nearest Ru lies at 2.4 Å. That gave no clearly lower form. Also relaxed: the same site from a pushed guess, 0.03 eV higher (its largest move is Ru's 0.64 Å and its shortest new contact is Ru–Ru at 2.53 Å); the same site from a starting structure with another element's atom in the empty site, 0.04 eV higher (its largest move is Ru's 5.04 Å and its shortest new contact is Ru–Ru at 2.48 Å)."]}, "run_times": {"this_property": ["The learned potential PET-OMat, relaxations of a supercell with a vacancy (49 atoms, 1 defect position): 48 s on 16 vCPUs (AMD EPYC).", "r²SCAN relaxation in a fixed cell, 4 runs (18 k-points): from 57 s (50 atoms, 4 steps) to 85 s (49 atoms, 10 steps) on 16 vCPUs (AMD EPYC), summing to 4.6 min.", "r²SCAN single point, 9 runs (49 atoms): from 38 s (18 k-points) to 3.4 min (150 k-points) on 16 vCPUs (AMD EPYC), summing to 20 min.", "r²SCAN single point, 2 runs (5 atoms): 9 s (180 k-points) and 43 s (1,500 k-points) on 4 vCPUs (AMD EPYC).", "r²SCAN relaxation in a fixed cell, 2 runs (49 atoms, 18 k-points): 60 s (5 steps) and 5.1 min (spin-polarised, 4 steps) on 16 vCPUs (Intel Xeon).", "r²SCAN single point, 2 runs (49 atoms, 18 k-points, spin-polarised): 6.5 to 17 min each on 4 vCPUs (Intel Xeon).", "r²SCAN single point (49 atoms, 150 k-points, spin-polarised): 5.8 min on 32 vCPUs (Intel Xeon).", "Together these used 13 vCPU-hours.", "Its runs, timed or not, include those on the perfect crystal, but not any shared ones behind its element's energy.", "Besides those, the learned potential PET-OMat, relaxations with an atom of another element moved into the empty site: 3 min on 16 vCPUs (AMD EPYC), for 64 vacancies at once."]}}